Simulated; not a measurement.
{"film": "amorphous Ga–Zn oxide (Ga:Zn = 5:1)", "defect": "one H in an oxygen vacancy", "method": "Plane-wave PAW DFT in VASP 6.6.1, with the potentials In_d, Ga_d_GW, Zn, O and H, at 450 eV, in a periodic amorphous cell of about 72 metal atoms, made self-consistent at the one k-point (¼, ¼, ¼). Each run begins with a rough one in PBEsol, which in a charged cell gives a BRMIX warning, as it starts from neutral atoms. Every run is a single point at a structure that r²SCAN relaxed in our DFT code, in a cell that a learned potential had quenched. A defect's structure is a minimum from a search about one site. It needn't be the lowest there, nor its charge the stable one. The cell has one defect for about 100 O, and a uniform background cancels any charge. Its O are matched to the perfect film's by the least movement, which also names any vacant site, and a distance from the defect is from the nearest of that site and its H. r²SCAN and LAK are meta-GGAs, and HSE06 is a screened hybrid. A quadrupole coupling, as NMR sees it, is C_Q = eQV_zz/h, where V_zz is the largest principal value in size of the electric field gradient at the nucleus, with the atoms at rest and no spin. η is that tensor's asymmetry, from 0 to 1, and near 1 the sign of C_Q means little. Q is 2.85783 for ²H, −25.58 for ¹⁷O, 772 for ¹¹⁵In, 107 for ⁷¹Ga and 122 for ⁶⁷Zn, in mb (Pyykkö, Mol. Phys. 116, 1328, 2018), the last good to 8%. The cores are frozen, so their polarisation is left out. The atoms described are any H, any hydroxyl's O, the nearest metal to any H on metal and, where electrons are trapped, the nearby metal or pair of metals whose spheres gain most s electrons in r²SCAN. Beside an H, those must also match the metals that hold the electrons in our DFT code. If that leaves no O or no metal, the most changed one is added, which is that within 4 Å whose 1s level the defect moves most, up or down. In, Ga and Zn count as bonded to O within 2.65, 2.35 and 2.5 Å, and to H within 2.45, 2.2 and 2.25, and H to O within 1.3.", "film's_making": "The film is modelled by 8 cubic, periodic and stoichiometric cells of 174 atoms, with no surface and no hydrogen of their own. A learned potential cooled each from a melt, at 10 K/ps from 1,900 to 700 K, at no pressure. r²SCAN relaxed the cells to zero pressure, though a cube keeps a shear stress of about 1 GPa, and aged them: it put a vacancy (neutral, and +2) or a proton at each O, or a hydride beside each metal atom, relaxed, undid that and relaxed again, and kept any form that was over 0.04 eV lower with no O–O or metal–metal bond. A wider search can still find lower ones. A sputtered or ALD film isn't made so, and its structure may differ.", "known_errors": "Against PySCF's r²SCAN with all electrons in 11 small molecules, the gradients at In, Ga and Zn were on average 10 to 12% too small with the usual potentials, and 2 to 4% with semicore ones, which free the next s and p shells. With either they were about 4% too small at O, and 3% too large at H. In four cells of amorphous InGaZnO₄, semicore potentials raised In's by 10%, Ga's by 9% and Zn's by 4%. No value here is corrected for that. In five defects' cells with the usual potentials, a cutoff of 600 eV or four k-points moved an element's in r²SCAN by under 1% on average. No larger cell was tried, and no second code has repeated a film.", "lab_check": "Against seven measured couplings of Zn, Ga and O in crystalline oxides and hydroxides, r²SCAN's median miss was 20%, which misses our bar of 15%, LAK's 20% and HSE06's 18%. r²SCAN's were 20 to 26% too small at three Ga, 43% at the one Zn, and up to 17% too large at three O. With semicore potentials, which we tried afterwards, its median miss was 18%. We found none at In or H, or in a film.", "series": "Quadrupole couplings: single H atoms in oxygen vacancies in amorphous Ga–Zn oxide (Ga:Zn = 5:1)", "cell": {"name": "cell 7, site 93", "atoms_with_no_defect": "Ga60 Zn12 O102", "side_Å": 12.86, "film's_density_g/cm³": 5.2}, "charge": "+1", "hydrogen_is": "H on metal", "metals_about_the_vacant_site_in_the_perfect_film": "Ga3", "atoms_within_4_Å_of_the_defect_or_described_below,_by_their_numbers_in_this_cell,_xyz_in_Å": "the vacant site: -3.55 1.71 0.85; H 173: 0.00 0.00 0.00; Ga 11: 0.94 -0.01 1.27; Ga 59: -4.35 0.37 0.22; O 129: -2.53 0.39 0.59; Ga 8: -1.47 -0.53 -0.82; O 134: -5.30 1.93 0.02; Ga 46: -1.60 1.66 1.60; O 113: -0.59 -2.15 -0.53; Ga 41: -4.86 3.73 0.43; O 100: -1.16 0.89 -1.97; Ga 44: 0.58 1.44 -1.92; O 143: 0.23 1.48 1.99; O 73: -5.44 0.11 1.74; O 125: -3.34 3.75 -0.82; O 84: 1.62 -0.10 -2.11; O 91: 2.64 0.18 0.60; O 82: -1.20 3.36 1.06; O 119: 0.72 -1.42 2.40; O 141: 1.12 2.59 -0.59; Ga 53: 6.43 1.64 1.56; O 171: -3.66 4.64 1.51; O 128: -1.90 1.64 3.42; Zn 69: -0.43 -2.75 1.33; Ga 38: 2.90 -0.82 -1.04; O 149: -6.06 3.31 2.06; Ga 51: -2.16 4.74 0.28; O 172: -5.19 -0.99 -0.72; O 123: -2.86 -0.99 -1.94; Ga 21: 0.71 3.28 1.33; O 120: -3.69 -0.94 3.45; O 124: -3.77 1.59 -2.94; Ga 50: -3.54 3.34 -2.61; Ga 55: -2.67 0.22 4.30; O 145: 2.92 -2.51 -0.37; Ga 6: -0.23 -3.40 -1.86", "about_this_form": ["The film doesn't go back once this defect is undone, so its changes include a lasting rearrangement."], "nuclei": [{"nucleus": "²H of atom 173", "is": "an H on metal", "neighbours_(and_how_many_O_each_metal_has)": "Ga at 1.58 Å (3 O), Ga at 1.76 Å (4 O); nearest O at 2.29 and 2.45 Å", "C_Q_MHz": {"r²SCAN": 0.105, "LAK": 0.109, "HSE06": 0.108}, "η": {"r²SCAN": 0.14, "LAK": 0.14, "HSE06": 0.14}}, {"nucleus": "¹⁷O of atom 134", "is": "the most changed O within 4 Å", "neighbours_(and_how_many_O_each_metal_has)": "Ga at 1.84 Å (4 O), Ga at 1.90 Å (5 O), Ga at 1.94 Å (4 O)", "from_the_defect_Å": 1.95, "in_the_perfect_film": "Ga at 1.89 Å (4 O), Ga at 1.95 Å (5 O), Ga at 1.98 Å (6 O)", "moved_from_there_Å": 0.55, "in_the_perfect_film_in_r²SCAN": {"C_Q_MHz": 3.59, "η": 0.16}, "C_Q_MHz": {"r²SCAN": 4.06, "LAK": 3.82, "HSE06": 4.18}, "η": {"r²SCAN": 0.71, "LAK": 0.7, "HSE06": 0.72}}, {"nucleus": "⁷¹Ga of atom 11", "is": "the nearest metal to an H on metal", "neighbours": "O at 1.80, 1.82 and 1.83 Å; H at 1.58 Å; nearest metal Ga at 3.06 Å", "from_the_defect_Å": 1.58, "in_the_perfect_film": "O at 1.79, 1.82, 1.85 and 1.87 Å; nearest metal Ga at 3.04 Å", "moved_from_there_Å": 0.54, "in_the_perfect_film_in_r²SCAN": {"C_Q_MHz": -16.7, "η": 0.54}, "C_Q_MHz": {"r²SCAN": 11.8, "LAK": 11.8, "HSE06": 12.1}, "η": {"r²SCAN": 0.5, "LAK": 0.5, "HSE06": 0.49}}], "other_atoms_within_4_Å": {"columns": "the atom (and its neighbours), its distance from the defect in Å, C_Q in MHz in the perfect film in r²SCAN, the same here in r²SCAN, LAK and HSE06, and η here in r²SCAN", "rows": ["Ga 59 (4 O, was 5 O) 1.69 24.3 17.1 17.2 17.9 0.18", "O 129 (Ga3) 1.69 5.00 6.70 6.29 6.92 0.43", "Ga 8 (4 O and 1 H, was 4 O) 1.76 13.1 21.8 21.9 22.4 0.45", "Ga 46 (4 O) 2.09 -14.3 17.0 17.1 17.5 0.33", "O 113 (Ga2Zn) 2.30 5.16 6.27 5.90 6.42 0.34", "Ga 41 (5 O, was 6 O) 2.44 -15.2 12.7 12.9 13.1 0.74", "O 100 (Ga3) 2.45 6.63 4.98 4.62 5.19 0.23", "Ga 44 (4 O) 2.47 17.5 16.0 16.1 16.4 0.93", "O 143 (Ga3) 2.49 5.10 3.63 3.42 3.75 0.40", "O 73 (Ga3) 2.64 5.59 5.11 4.78 5.30 0.18", "O 125 (Ga3) 2.64 5.10 4.82 4.51 4.98 0.64", "O 84 (Ga2Zn) 2.67 -5.28 -5.51 -5.30 -5.69 0.78", "O 91 (Ga3) 2.71 5.86 5.49 5.15 5.67 0.23", "O 82 (Ga3) 2.88 5.43 5.62 5.21 5.85 0.55", "O 119 (Ga2Zn) 2.88 5.94 6.10 5.70 6.27 0.41", "O 141 (Ga2Zn) 2.88 -5.11 -4.22 -3.97 -4.39 0.95", "Ga 53 (4 O) 2.97 30.1 40.8 40.8 41.9 0.34", "O 171 (Ga3) 3.00 4.81 4.41 4.02 4.63 0.40", "O 128 (Ga3) 3.05 6.38 6.38 5.96 6.53 0.10", "Zn 69 (4 O) 3.08 -13.7 -13.2 -13.3 -13.6 0.67", "Ga 38 (4 O) 3.19 -22.9 -22.1 -22.3 -23.1 0.85", "O 149 (Ga3) 3.21 4.75 4.38 3.96 4.64 0.59", "Ga 51 (5 O) 3.38 -10.1 -13.7 -13.9 -14.2 0.44", "O 172 (Ga3) 3.53 4.54 5.85 5.45 6.08 0.29", "O 123 (Ga3) 3.60 5.23 5.47 5.18 5.64 0.28", "Ga 21 (6 O) 3.61 28.1 19.1 19.3 19.5 0.40", "O 120 (Ga2) 3.72 -4.80 -4.89 -4.53 -5.11 0.76", "O 124 (Ga2Zn) 3.79 5.18 5.24 4.87 5.43 0.56", "Ga 50 (4 O) 3.82 -16.4 -16.7 -16.7 -17.5 0.54", "Ga 55 (4 O) 3.86 -21.0 -18.7 -18.7 -19.6 0.93", "O 145 (Ga3) 3.87 4.91 4.85 4.52 5.04 0.59", "Ga 6 (4 O) 3.88 -7.9 -6.2 -6.1 -6.4 0.79"]}, "run_times": ["r²SCAN ground state, with core levels and field gradients, in VASP, 2 runs (174 atoms): 652 to 826 s each on 16 vCPUs (AMD EPYC).", "LAK ground state, with core levels and field gradients, in VASP (174 atoms): 695 s on 16 vCPUs (AMD EPYC).", "HSE06 ground state, with core levels and field gradients, in VASP (174 atoms): 4,359 s on 16 vCPUs (AMD EPYC)."]}